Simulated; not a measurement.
{"defect": "interstitial O", "place": "2.0 Å from the electrode's outer plane at interface 2", "stack": "monoclinic HfO₂(001) between TaN(001) electrodes", "series": ["Interstitial O, in a stack of monoclinic HfO₂(001) between TaN(001) electrodes, by its depth", "Interstitial O at the interface, for monoclinic HfO₂ between electrodes, by the electrode", "Interstitials at interface 2, in a stack of monoclinic HfO₂(001) between TaN(001) electrodes, by the element"], "model": "The clean cell has 310 atoms and an area of 132 Å², with sides of 11.5 and 11.6 Å. It repeats the electrode and the oxide with no vacuum, so it's a shorted capacitor with two interfaces, whose outer planes of metal are 19.0 Å apart. The electrode is 5 atomic planes of stoichiometric rock-salt TaN(001). It's strained by +3.4% and +2.0% in the plane, to fit the oxide, which has r²SCAN's lattice. The oxide has its exact formula, with no further oxygen for the electrode. From interface 1 to 2, its planes of 10 cations have 12, 18, 20, 20, 20, 19 and 11 O atoms before, between and after them. The electrode has drawn O outwards, so that the oxide's outer layers are rebuilt and have O vacancies of their own. The learned potential PET-MAD annealed its faces from 2200 K, with springs that kept the electrode whole and the layers from mixing. r²SCAN took the lowest of 2 such stacks, tried 28 local disturbances on it (none of the last round lowered it by over 0.06 eV), and relaxed its atoms and period. It is one model, and a real interface has many structures. ", "method": "Plane-wave PAW DFT, with waves that fade out about a cutoff of 510 eV and end at 561, a shifted 2×2×1 k-mesh and 0.2 eV of Gaussian smearing, extrapolated to none. The meta-GGA r²SCAN relaxed all the atoms. The screened hybrid HSE06, the meta-GGA LAK and the GGA PBEsol are single points on its structures. Each functional's last run had a search for lower electronic states, and a free spin unless a note says otherwise. A hybrid gives the oxide the widest gap of these, and is the least suited to the metal. The learned potential PET-MAD tried it in 14 voids of this region, and relaxed 29 more starts around the best. r²SCAN relaxed 3 of the resulting forms. Before r²SCAN's lowest form was chosen, another learned potential relaxed 64 distortions of the best so far, and r²SCAN relaxed 1 of the new forms that it gave. The lattice is the clean stack's. Every formation energy includes r²SCAN's step to a 4×4×1 mesh, which is +0.00 eV. The oxide's band edges are its bulk's in the same functional, lined up by the potential at its inner atoms. The cell is neutral, so any charge on the defect comes from the electrodes, whose Fermi level sets it. Every value is for this cell's 7.5 × 10¹³ defects per cm², with no correction to a lone defect. Inside the oxide that density favours smaller charges, lowers a positive defect's levels and raises a negative one's. No value has vibrations or temperature.", "known_errors": "Against 10 measured barriers for electrons, in stacks with stoichiometric interfaces, HSE06 was 1.34 eV off on average (42% of their size), mostly too low. That failed our check, as it did no better between like cases than predicting no change. Against 8 measured barriers for electrons, in stacks with oxidised interfaces, HSE06 was 0.80 eV off on average (25% of their size), mostly too low. That failed our check, as it did no better between like cases than predicting no change. A defect's shift of the barrier had the measured sign in 9 of 9 cases in HSE06, as a median over sites, though 7 of those medians were under 0.1 eV. No formation energy or size of a shift was checked. Where this model's barriers differ from a real gate's, a defect inside the oxide can take another charge there, and its energy differs by about its charge times that. In r²SCAN, doubling the cell's area (at one k-point) lowered the formation energies of charged defects inside the oxide by 0.07 to 0.21 eV in HfO₂ (four cases, averaging 3.5% of their mean size) and by 0.4 to 0.5 eV in SiO₂ (three, 23%). It moved two in amorphous Al₂O₃ by −0.1 and +0.7 eV, the second of which had rebuilt the small cell's glass, and two at an interface by up to 0.06 eV. A harder search, from other random starts, agreed within 0.02 eV in 22 of 23 sampled cases, and lowered one O vacancy in a glass by 1.4 eV (23%). Both used only PET-MAD. Further starts from another learned potential lowered 5 of 50 cases by over 0.1 eV, by a median of 0.4 eV (19%) and up to 4.8, and the method says whether this case had those. No search annealed, so a lower form can still be missed, above all in a glass.", "notes": ["The barrier's shift is this form's, and not the defect's in general. In r²SCAN another form is 0.07 eV higher, and at this cell's density shifts it by +0.33 eV instead of −0.04.", "The clean oxide has filled states of its own in its gap, 0.5 eV under the Fermi level in r²SCAN.", "In HSE06, LAK and r²SCAN the program warned that some Bader basins are unstable, as they can be in a metal, so those atoms' charges are less sure."], "conventions": "A formation energy exchanges atoms with O₂ molecules. Edges and peaks count from the Fermi level, and the near atoms' places from the defect, with z rising through the oxide from interface 1 to 2. The barrier runs from the Fermi level to the oxide's conduction edge. The bands' shift fades towards a far electrode because the two are shorted. The barrier's shift follows that of the bands back to the nearer interface, and a positive one raises the electrode's effective work function. A peak is one in the density of Kohn–Sham states on the oxide's atoms near the defect, between −5 and +2.8 eV, and isn't a charge transition level. An orbital of both spins that lay wholly on those atoms would count as two states.", "formation_energy_eV": {"HSE06": -5.67, "LAK": -5.82, "r²SCAN": -5.98, "PBEsol": -5.74}, "electron_barrier_of_the_clean_interface_eV": {"HSE06": 0.71, "LAK": 0.48, "r²SCAN": 0.44, "PBEsol": 0.3}, "shift_of_that_barrier_eV": {"HSE06": -0.03, "LAK": -0.05, "r²SCAN": -0.04, "PBEsol": -0.05}, "agreement_of_the_functionals": {"formation_energy": "the same sign in all, with a spread of 0.31 eV, or 5% of its mean size", "shift_of_the_barrier": "the same sign in all, with a spread of 0.02 eV"}, "relaxed_structure": {"r²SCAN": {"bonds_angstrom": {"O311": {"Hf297": 1.97, "Ta24": 2.08, "Hf295": 2.18}}, "largest_move_of_a_host_atom_angstrom": {"within 5 Å": 0.23, "beyond": 0.07}, "near_atoms_angstrom": {"O311": [0.0, 0.0, 0.0], "Hf297": [-1.37, 0.69, -1.24], "Ta24": [-0.28, -0.13, 2.06], "Hf295": [2.02, 0.57, -0.57], "O281": [0.52, 1.06, -2.19], "N16": [2.01, 0.36, 1.79], "O305": [2.53, -1.41, -0.07], "O310": [1.61, 2.49, 0.0], "N17": [-0.67, 2.12, 1.99], "N4": [0.14, -2.41, 1.78], "O276": [-0.23, -1.58, -2.56], "N23": [-2.48, -0.47, 1.91], "O287": [-2.55, -0.79, -1.74], "O302": [-2.76, 1.87, -0.22], "Ta6": [2.09, -1.75, 1.99], "Ta20": [1.47, 2.4, 2.08], "Hf291": [-0.1, -3.41, -1.33]}}}, "other_minima_without_the_electronic_search": {"r²SCAN": [{"eV_higher": 0.07, "bonded_to": "two Hf and one Ta"}]}, "electrons": {"HSE06": {"oxide_edges_nearest_the_defect_in_the_clean_stack_eV": {"valence": -4.97, "conduction": 0.71}, "those_edges_as_the_layer_of_defects_shifts_them_eV": {"valence": -4.99, "conduction": 0.69}, "peaks_that_it_adds_in_that_gap": "none found", "bader_electrons_gained_by_the_electrode": -0.61, "bader_charges": {"O311": -1.36, "Hf297": 2.71, "Ta24": 1.77, "Hf295": 2.77}, "their_changes_from_the_clean_stack": {"Hf297": 0.53, "Ta24": 0.67, "Hf295": 0.21}, "spin_on_the_near_atoms_muB": 0.0, "shift_of_the_oxide's_bands_eV_by_distance_from_that_interface": {"4 Å": -0.01, "7 Å": -0.01, "10 Å": -0.01, "12 Å": -0.01, "15 Å": 0.0}}, "LAK": {"oxide_edges_nearest_the_defect_in_the_clean_stack_eV": {"valence": -4.32, "conduction": 0.48}, "those_edges_as_the_layer_of_defects_shifts_them_eV": {"valence": -4.36, "conduction": 0.45}, "peaks_that_it_adds_in_that_gap": "none found", "bader_electrons_gained_by_the_electrode": -0.61, "bader_charges": {"O311": -1.36, "Hf297": 2.7, "Ta24": 1.84, "Hf295": 2.77}, "their_changes_from_the_clean_stack": {"Hf297": 0.55, "Ta24": 0.69, "Hf295": 0.2}, "spin_on_the_near_atoms_muB": 0.0, "shift_of_the_oxide's_bands_eV_by_distance_from_that_interface": {"4 Å": -0.03, "7 Å": -0.03, "10 Å": -0.02, "12 Å": -0.01, "15 Å": -0.01}}, "r²SCAN": {"oxide_edges_nearest_the_defect_in_the_clean_stack_eV": {"valence": -4.14, "conduction": 0.44}, "those_edges_as_the_layer_of_defects_shifts_them_eV": {"valence": -4.17, "conduction": 0.41}, "peaks_that_it_adds_in_that_gap": "none found", "bader_electrons_gained_by_the_electrode": -0.6, "bader_charges": {"O311": -1.33, "Hf297": 2.66, "Ta24": 1.76, "Hf295": 2.72}, "their_changes_from_the_clean_stack": {"Hf297": 0.52, "Ta24": 0.67, "Hf295": 0.21}, "spin_on_the_near_atoms_muB": 0.0, "shift_of_the_oxide's_bands_eV_by_distance_from_that_interface": {"4 Å": -0.03, "7 Å": -0.03, "10 Å": -0.02, "12 Å": -0.01, "15 Å": 0.0}}, "PBEsol": {"oxide_edges_nearest_the_defect_in_the_clean_stack_eV": {"valence": -3.67, "conduction": 0.3}, "those_edges_as_the_layer_of_defects_shifts_them_eV": {"valence": -3.7, "conduction": 0.27}, "peaks_that_it_adds_in_that_gap": "none found", "bader_electrons_gained_by_the_electrode": -0.57, "bader_charges": {"O311": -1.28, "Hf297": 2.55, "Ta24": 1.68, "Hf295": 2.61}, "their_changes_from_the_clean_stack": {"Hf297": 0.48, "Ta24": 0.64, "Hf295": 0.22}, "spin_on_the_near_atoms_muB": 0.0, "shift_of_the_oxide's_bands_eV_by_distance_from_that_interface": {"4 Å": -0.03, "7 Å": -0.03, "10 Å": -0.02, "12 Å": -0.01, "15 Å": -0.01}}}, "run_times": ["survey of an interstitial's places with the learned potential PET-MAD (311 atoms): 226 s on 16 vCPUs (Intel Xeon).", "search of the defect's forms with the learned potential PET-MAD (311 atoms): 462 s on 16 vCPUs (AMD EPYC).", "relaxation with r²SCAN (310 atoms): 14 s on one H200.", "single point with r²SCAN, 4 runs (310 to 311 atoms): 556 to 2,219 s each on 32 vCPUs (AMD EPYC).", "relaxation with r²SCAN, 4 runs (311 atoms): 452 to 644 s each on 32 vCPUs (AMD EPYC, Intel Xeon).", "relaxations with a learned potential, and not DFT (311 atoms): 14 s on one shared H100.", "single point with HSE06, 2 runs (310 to 311 atoms): 318 to 346 s each on one H200.", "single point with LAK, 2 runs (310 to 311 atoms): 2,741 to 4,089 s each on 32 vCPUs (AMD EPYC, Intel Xeon).", "single point with PBEsol, 2 runs (310 to 311 atoms): 1,035 to 1,498 s each on 32 vCPUs (AMD EPYC)."]}